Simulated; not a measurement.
{"formula": "Bi3InS6", "space_group": "R3m", "property": "quasiparticle band gap", "method": {"name": "G₀W₀ from r²SCAN, without phonons or spin–orbit coupling, but for the values that name the coupling", "program": "dft", "known_error": "In our tests on nine simple compounds of Tl, Pb or Bi, G₀W₀ from r²SCAN was 0.3 eV too wide on average with spin–orbit coupling."}, "notes": ["For the gap with spin–orbit coupling, each band edge is moved as the coupling moves it in r²SCAN.", "The DFT code gives the quasiparticle levels, and our own scripts extrapolate them in plane waves and k-points and interpolate them onto a denser mesh of k-points.", "Coordinates of k are in the reciprocal axes of the conventional cell.", "The remaining notes are on the crystal's structure and ground state.", "The ground state's two gaps alone don't show whether spin–orbit coupling has inverted the bands."], "caution": "The crystal's structure or ground state is in some doubt; see the notes after the results.", "structure": {"cell": {"a": 3.96, "c": 55.661}, "sites": [["Bi", "3a", 0, 0, 0], ["Bi", "3a", 0, 0, 0.1031], ["Bi", "3a", 0, 0, 0.5041], ["In", "3a", 0, 0, 0.6022], ["S", "3a", 0, 0, 0.197], ["S", "3a", 0, 0, 0.2993], ["S", "3a", 0, 0, 0.41], ["S", "3a", 0, 0, 0.6927], ["S", "3a", 0, 0, 0.8034], ["S", "3a", 0, 0, 0.915]], "relaxed_in": "r²SCAN+rVV10", "starting_structure": "a calculated one, made by putting other elements into a structure from the Materials Project or the Crystallography Open Database and relaxing it with the learned potential PET-OMat"}, "values": {"band_gap_eV": 1.53, "gap_type": "direct", "valence_top_at": "zone-boundary point k = (0, 0, 1.5)", "conduction_bottom_at": "zone-boundary point k = (0, 0, 1.5)", "least_direct_gap_eV": 1.53, "numerical_error_eV": 0.06, "quasiparticle_weight_at_valence_top": 0.75, "quasiparticle_weight_at_conduction_bottom": 0.79, "gap_between_the_same_states_in_r²SCAN_eV": 1.2, "gap_between_the_same_states_with_bare_exchange_eV": 6.1, "band_gap_with_spin_orbit_eV": 0.93, "least_direct_gap_with_spin_orbit_eV": 0.93}, "ground_state": {"method": "r²SCAN+rVV10", "program": "dft", "energy_above_hull_meV_per_atom": 42, "band_gap_eV": 1.16, "band_gap_with_spin_orbit_eV": 0.57, "magnetic_order": "none"}, "notes_on_the_results": {"notes": ["G₀W₀ starts from r²SCAN without rVV10, whose gap on this structure is 1.20 eV.", "On 49 k-points, with the screening and the empty bands cut off at 100 eV, G₀W₀'s gap is an unconverged 1.39 eV. Extrapolating the mesh, from 25 and 49 points, changes that by 0.00 eV. Extrapolating the basis, by runs with harder PAW files and cutoffs of up to 260 eV on a coarser mesh, and by a remainder that is fitted to higher cutoffs in small cells, changes it by +0.14 eV. An edge lies between the mesh's points, where the correction is interpolated. The numerical error is about ±0.06 eV, mostly from the basis.", "With the coupling, r²SCAN's least direct gap is 0.59 eV. Its bands are taken not to be inverted, since the states on the gap's two sides don't exchange their weights on the elements.", "The remaining notes are on the crystal's structure and ground state.", "The crystal's relaxation moved far from the starting structure."]}, "run_times": {"this_property": ["G₀W₀@r²SCAN quasiparticle energies with their ground state, 4 runs (10 atoms): from 10 s (4 k-points, 619 bands, 100 eV screening cutoff) to 38 s (4 k-points, 1,276 bands, 165 eV screening cutoff) on 4 vCPUs (AMD EPYC), summing to 89 s.", "G₀W₀@r²SCAN quasiparticle energies with their ground state, 2 runs (10 atoms): 27 s (49 k-points, 619 bands, 100 eV screening cutoff) and 41 s (4 k-points, 2,462 bands, 260 eV screening cutoff) on 16 vCPUs (AMD EPYC).", "r²SCAN+rVV10 single point with band energies, 2 runs (10 atoms, 49 k-points): 5 s (bands at 2 k-points) and 7 s (bands at 11 k-points) on 4 vCPUs (AMD EPYC).", "r²SCAN single point, 2 runs (10 atoms): 7 s (49 k-points) and 13 s (196 k-points) on 4 vCPUs (AMD EPYC).", "r²SCAN single point with band energies, 3 runs (10 atoms, 49 k-points): from 7 s (bands at 6 k-points) to 22 s (bands at 42 k-points) on 4 vCPUs (AMD EPYC), summing to 39 s.", "r²SCAN+SOC single point with band energies, 2 runs (10 atoms, 49 k-points): 10 s (with a search for the band edges over many further k-points) and 10 s (bands at 9 k-points) on 16 vCPUs (AMD EPYC).", "r²SCAN single point with band energies, 2 runs (10 atoms, 49 k-points): 6 s (bands at 2 k-points) and 6 s (bands at 9 k-points) on 4 vCPUs (AMD EPYC).", "Together these used 35 vCPU-minutes."]}}